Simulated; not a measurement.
{"formula": "Zn2(TeO3)Cl2", "space_group": "Pccn", "property": "refractive index and optical absorption", "method": {"name": "r²SCAN+rVV10 by independent particles, moved to HSE06's gap, without excitons, local fields, phonons or spin–orbit coupling", "program": "dft", "known_error": "In our tests on 54 crystals with direct gaps over 1.2 eV, it missed the refractive index measured below the gap by 3% on average, while Abbe numbers were about a quarter too high, and absorption near the edge was often only half the measured."}, "notes": ["Local fields would lower the index and the absorption most for light polarised perpendicular to its layers. In our tests on four layered semiconductors, that index less the one within the layers was 0.2 to 0.6 too high, so a large birefringence may be half the real one, and a small one many times too small or of the wrong sign. If p, d or f levels of Te form a band edge, spin–orbit coupling mixes them, which can brighten a weak or forbidden transition, though not one that parity forbids.", "The remaining notes are on the crystal's structure and ground state.", "The gap in r²SCAN+rVV10 is typically 20 to 30% too narrow, by our tests."], "caution": "Some of these results are doubtful; see the notes after them.", "structure": {"cell": {"a": 10.393, "b": 15.364, "c": 7.58}, "sites": [["Zn", "8e", 0.0057, 0.1112, 0.1603], ["Zn", "8e", 0.2385, 0.026, 0.3972], ["Te", "8e", 0.0266, 0.0993, 0.7051], ["Cl", "8e", 0.0873, 0.2124, 0.337], ["Cl", "8e", 0.2046, 0.6239, 0.4234], ["O", "8e", 0.0576, 0.0109, 0.309], ["O", "8e", 0.085, 0.0824, 0.9375], ["O", "8e", 0.1903, 0.058, 0.6422]], "relaxed_in": "r²SCAN+rVV10", "starting_structure": "a measured one from the Crystallography Open Database"}, "values": {"refractive_index_at_long_wavelengths": 1.85, "electronic_permittivity": 3.4, "refractive_index_at_589_nm": 1.88, "refractive_index_at_589_nm_by_polarisation": {"along a": 1.89, "along b": 1.89, "along c": 1.87}, "birefringence_at_long_wavelengths": 0.023, "birefringence_at_589_nm": 0.026, "abbe_number": 31, "onset_of_direct_absorption_at_1_per_μm_eV": 5.11, "onset_above_band_gap_eV": 0.06, "onset_of_direct_absorption_at_10_per_μm_eV": 5.32, "direct_absorption_at_589_nm_per_μm": 0, "efficiency_of_an_ideal_solar_cell_0.5_μm_thick_by_direct_absorption_percent": 0.0}, "ground_state": {"method": "r²SCAN+rVV10", "program": "dft", "energy_above_hull_meV_per_atom": 0, "magnetic_order": "none"}, "notes_on_the_results": {"notes": ["Every transition is moved up by 1.03 eV, which makes the least direct gap 5.11 eV, as in HSE06. The band gap in HSE06 is 5.05 eV, and without phonons nothing is absorbed between the two.", "The transition across r²SCAN+rVV10's least direct gap, at Γ, is weak: its Kane energy 2|p|²/m is 0.41 eV, as a mean over polarisations (0.00 along a, 0.00 along b and 1.2 along c). The first transition at that point whose mean Kane energy is 1 eV or more lies 0.56 eV higher.", "The polarisations' onsets lie close together: their spread, from where one reaches 1 per μm to where all do, is 0.04 eV.", "Up to 12 eV, the mean ε₂, smoothed by 0.1 eV, has peaks of 3.9 at 6.4 eV, 3.0 at 8.3 eV and 2.9 at 9.1 eV.", "Spin–orbit coupling, which is left out, narrows the least direct gap by 0.07 eV, and may move the onsets by as much.", "The onsets share the error of HSE06's gap. In our tests on crystals other than halides to which it gave 4 to 6 eV, HSE06 missed 14 measured band gaps by 0.4 eV on average, nearly always too narrow, and 28 edges of absorption by as much, either way."]}, "run_times": {"this_property": ["HSE06 single point with band energies (64 atoms, 4 k-points, bands at 7 k-points): 2.1 min on 32 vCPUs (Intel Xeon).", "r²SCAN+rVV10 single point with independent-particle optics (64 atoms, 18 k-points, 523 bands, k·p interpolation between the k-points): 2.0 min on 16 vCPUs (AMD EPYC).", "r²SCAN+rVV10 single point with independent-particle optics (64 atoms, 18 k-points, 1 k-point for the optics, 125 empty bands): 72 s on 16 vCPUs (AMD EPYC).", "Together these used 2.0 vCPU-hours."]}}